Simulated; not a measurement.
{"formula": "Ti3Ni2Ru", "space_group": "P4/mmm", "property": "magnetic ground state among collinear orders", "method": {"name": "r²SCAN", "program": "dft", "known_error": "On metals of V to Ni other than oxides and halides in our tests, it told rightly whether a magnet has a net moment or is an antiferromagnet in 82 of 96, made strong magnets' net moments 14% too large on average, and gave moments to 13 of 22 that have no magnetic order. Its competing phases and elements may have used any of our builds. Put on one zero, their energies agreed within 0.13 meV per atom in nine of ten, but about one magnetic run in fifty ended in another state."}, "notes": ["The moments are spins alone, and a site's is that within a sphere whose radius is about 0.4 of its atom's shortest bond.", "A label such as Ti1 counts that element's sites, in the structure's order.", "Plain r²SCAN's moments in the antiferromagnetic metals that we tested were about right where the measured ones are large, but 1 to 2 μB too high where those are about 2 μB or less. Plain r²SCAN also gives moments, small or large, to many metals that have no magnetic order."], "caution": "Some of these results are doubtful; see the notes after them.", "values": {"magnetic_order": "antiferromagnetic", "kind_of_order_is_decided_in_this_method": false, "net_moment_μB_per_formula_unit": 0.0, "site_moments_μB": {"Ti1": [0.4, -0.4], "Ti2": [0.2, -0.2], "Ni": [0.39, -0.39]}, "list_of_orders": [{"order": "the ground state's order (spins opposed in 1/5 of the Ti2–Ti2 pairs at 3.04 Å)", "energy_meV_per_magnetic_atom": -1.4}, {"order": "no moments", "energy_meV_per_magnetic_atom": 0}]}, "structure": {"cell": {"a": 3.055, "c": 8.836}, "sites": [["Ti", "1a", 0, 0, 0], ["Ti", "2g", 0, 0, 0.3286], ["Ni", "2h", 0.5, 0.5, 0.1625], ["Ru", "1d", 0.5, 0.5, 0.5]], "relaxed_in": "r²SCAN", "starting_structure": "a calculated one from the Alexandria database"}, "ground_state": {"method": "r²SCAN", "program": "dft", "energy_above_hull_meV_per_atom": 58}, "notes_on_the_results": {"notes": ["By their coarse meshes of k-points, the list's energies can be several meV off.", "The magnetic order is undecided, since the lowest states are too close to rank with confidence. The values are for one of them. Spins are parallel out to 2.90 Å, and opposed in all of the Ti2–Ti2 pairs at 3.03 Å and in none of the Ni–Ni pairs at 3.06 Å. Only some starts reach its moments, and DFT often gives such a metal moments that the real one lacks, so this one's may not be real.", "This is the lowest state found from nine collinear starts. The list's distances and energies, per Ti or Ni atom, are from rougher runs with fewer k-points, on the structure relaxed from parallel spins. With the two compared states relaxed and with the full k-points, this state lies 1.2 meV per Ti or Ni atom below the state without moments."]}}